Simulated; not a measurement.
{"formula": "Mg2Ir2P", "space_group": "P4/mbm", "property": "electric field gradients and quadrupole couplings", "method": {"name": "r²SCAN", "program": "dft", "known_error": "These runs use's own PAW data, which differ from the ground state's."}, "notes": ["The gradients are for atoms at rest. Vzz is the tensor's principal value of largest size. A coupling is the size of eQVzz/h, for the isotope's tabulated quadrupole moment Q (Stone, IAEA, INDC(NDS)-0833, 2021).", "Spin–orbit coupling is left out, which can move the gradients at and beside Ir. In our tests it moved some heavy elements' by next to nothing, and Bi's in Bi₂Se₃ by over half."], "caution": "Some of these results are doubtful; see the notes after them.", "structure": {"cell": {"a": 6.062, "c": 4.356}, "sites": [["Mg", "4g", 0.1623, 0.6623, 0], ["Ir", "4h", 0.3446, 0.8446, 0.5], ["P", "2b", 0, 0, 0.5]], "relaxed_in": "r²SCAN", "starting_structure": "a calculated one from the Alexandria database"}, "values": {"sites": {"Mg": {"Vzz_1e21_V_per_m2": 2.21, "asymmetry": 0.05, "isotope": "25Mg", "quadrupole_coupling_size_MHz": 10.6, "highest_NQR_line_MHz": 3.18}, "Ir": {"Vzz_1e21_V_per_m2": -13.5, "asymmetry": 0.55, "Vzz_axis": "along c", "isotope": "191Ir", "quadrupole_coupling_size_MHz": 266, "highest_NQR_line_MHz": 140}, "P": {"Vzz_1e21_V_per_m2": 5.47, "asymmetry": 0.0}}}, "ground_state": {"method": "r²SCAN", "program": "dft", "energy_above_hull_meV_per_atom": 116, "magnetic_order": "none"}, "notes_on_the_results": {"notes": ["By Löwdin's projections in the DFT code, Ir's d orbitals hold 8.39 electrons, and dxy + dx²−y² − (dxz + dyz)/2 − dz² is −0.42, with z along the axis of Vzz. These counts move charge from anions to cations, so they compare only between sites with like neighbours, and to about 0.03 electron. A positive imbalance makes Vzz more positive, but uneven p orbitals, which aren't counted, often outweigh it.", "The gradient at Ir is less sure than the known error says.", "At Mg and P, a coarser mesh of k-points may change the gradient by up to a quarter, or by 0.04 × 10²¹ V/m² where it is small."]}, "run_times": {"this_property": ["r²SCAN single point with electric field gradients (10 atoms, 2,400 k-points): 2.2 min on 4 vCPUs (Intel Xeon).", "r²SCAN single point with electric field gradients on a coarser k-mesh as a check (10 atoms, 1,152 k-points): 65 s on 4 vCPUs (Intel Xeon).", "r²SCAN single point (10 atoms, 512 k-points): 24 s on 4 vCPUs (Intel Xeon).", "Together these used 15 vCPU-minutes."]}}